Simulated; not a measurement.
{"formula": "WCo2Ir", "space_group": "Ama2", "property": "Bader charges", "method": {"name": "r²SCAN, with Bader's analysis of the density", "program": "our DFT code", "known_error": "In our tests on over 100 crystals, our DFT code's and VASP's mean charges of an element differed by 0.01 e in the median, and by about 0.3 e at most, in perchlorates, where our DFT code's match a calculation with all the electrons."}, "notes": ["Sites are numbered by element in the order of the structure's list, and are given only where an element's atoms differ by 0.05 e or more.", "A Bader charge is not an oxidation state: in a salt it's usually smaller, and in an alloy it also counts how the atoms share the space.", "Our own script averages the atoms' charges, and gives any maximum of the density on a bond between two like atoms of a non-metal or metalloid to those atoms.", "Electrons between the atoms, as in an electride, count as an atom's unless the density has a maximum there.", "The values leave out spin–orbit coupling.", "The remaining notes are on the crystal's structure and ground state.", "r²SCAN puts the magnetic metals Cr, Fe and Co too low in energy beside many of their compounds, so one that has been made can seem unstable, most of all where that element is among its competing phases.", "r²SCAN can give a metal moments that are too large, or that the real one lacks, and can choose the wrong order."], "caution": "The crystal's structure or ground state is in some doubt; see the notes after the results.", "structure": {"cell": {"a": 4.243, "b": 9.183, "c": 5.214}, "sites": [["W", "4b", 0.25, 0.1688, 0], ["Co", "4b", 0.25, 0.1636, 0.4871], ["Co", "4b", 0.25, 0.4188, 0.7442], ["Ir", "4b", 0.25, 0.4132, 0.2357]], "relaxed_in": "r²SCAN", "starting_structure": "a calculated one from the Open Quantum Materials Database"}, "values": {"mean_charges_e": {"W": 0.96, "Co": -0.03, "Ir": -0.89}, "charges_of_unlike_sites_e": {"Co1": -0.02, "Co2": -0.05}, "mean_basin_volumes_Å3": {"W": 13.1, "Co": 10.7, "Ir": 16.2}}, "ground_state": {"method": "r²SCAN", "program": "our DFT code", "energy_above_hull_meV_per_atom": 85, "magnetic_order": "antiferromagnetic", "kind_of_order_is_decided_in_this_method": false}, "notes_on_the_results": {"notes": ["The remaining notes are on the crystal's structure and ground state.", "Another structure of this formula, one from OQMD in space group Cmcm, lies 35 meV per atom below the crystal.", "The magnetic order is undecided, since the lowest states are too close to rank with confidence.", "In its magnetic order, a distortion strains the crystal by up to 0.3%, which is averaged out in the structure that is given."]}, "run_times": {"this_property": ["Our DFT code, r²SCAN single point with Bader charges (16 atoms, 432 k-points, spin-polarised): 2.8 min on 16 vCPUs (Intel Xeon)."]}}